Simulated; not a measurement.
{"film": "amorphous In–Sb oxide (In:Sb = 5:1)", "defect": "an oxygen vacancy", "series": "Oxygen vacancies in amorphous In–Sb oxide (In:Sb = 5:1), from site to site", "method": "Plane-wave PAW DFT in our DFT code, at the one k-point (¼, ¼, ¼) and at the film's own fixed lattice. r²SCAN found the structures, with the middle of a smooth cutoff at 330 eV in the searches and then at 540 eV. HSE06, DD-PBE0 and HISS are single points at those structures, at 510 eV. DD-PBE0 has 1/ε∞ = 0.25 of exact exchange, by the film's calculated ε∞, and HISS is a double range-separated hybrid. An even number of electrons was relaxed without spin, and then tested for a lower magnetic state in r²SCAN, but in the hybrids only at saddles with a narrow gap. \"HSE06, relaxed\" is no single point, but has each structure converged again in HSE06. At each charge DFT relaxed starting structures about the site, and for a full shell that stayed there a learned potential proposed more. The lowest form at the site was taken, which needn't be the lowest in the cell. Where hops were searched, it then settled, step by step, into any lower minimum that it reaches with its electrons kept, either over less than 0.2 eV or, if that minimum is no hop away, by a way no higher than its lowest hop. Values are for the settled form unless they say otherwise. A vacancy lies at that O site of the perfect film which is left over when all O are matched to those by the least movement, so it can move while trapped electrons stay on some of the same metals. An ionised one often settles at another site, and its main level then includes that move. Annealing, which wasn't done, would let an ionised one find lower sites and the glass close up further about it, and so raise its levels. Where no other start held two electrons, some moved metals or an O by 1 to 3 Å to make room for them, and how fast such a form arises is unknown. A formation energy has the Fermi level at the conduction edge, counts O from ½O₂ and H from ½H₂ at rest, and has Kumagai and Oba's correction for a charge's images. A level (q/q′) is the Fermi level at which those charges tie. Levels are counted from the same method's conduction edge in the perfect cell, with its atoms at rest, so a negative one is in the gap and a positive one in the band. That edge is at Γ, from a 2×2×2 mesh. Electrons that spread over more than a quarter of the atoms are the band's, and give no value. Atoms' shares and charges, lengths and harmonic wavenumbers are r²SCAN's. A free energy adds the ideal gas and three modes for each atom that comes or goes, and no other change in the film's vibrations or edges. To see whether the glass itself had relaxed, each full shell's form was undone, with any missing O put back in the best of up to 25 holes. A form one hop away wasn't, and may include such a gain. It's the end of one of the lowest few hops, and others may end lower. A metal counts as bonded to O and to H within 2.65 and 2.45 Å for In and 2.55 and 2.25 Å for Sb. A bond to O is broken or made if it passes that by 0.15 Å on both sides. Coordinates are in Å from the O, the vacant site, the H or the middle of two H.", "film's_making": "The film is modelled by 6 cubic and periodic cells of 160 atoms, with no surface and no hydrogen of their own. They're fully oxidised (In at +3, Sb at +5), so no cation dopes them, and they have no carriers. A learned potential cooled each from a melt, at 30 K/ps from 1,900 to 700 K, at no pressure. Its cations began mixed at random, and cells so small can't show whether they would separate. 4 more of this film's cells were dropped for an O–O bond. r²SCAN relaxed the cells to zero pressure, though a cube keeps a shear stress, mostly of 1 to 2 GPa, and aged them: it put a vacancy (neutral, and +2) or a proton at each O, or a hydride beside each metal atom, relaxed, undid that and relaxed again, and kept forms that were over 0.04 eV lower with no O–O or metal–metal bond. A wider search can still find lower ones. A sputtered or ALD film isn't made so, and its structure may differ.", "known_errors": "A random sample of defects was repeated, across some tens of amorphous oxides of In or Sn with various other cations. At the same structures, 34 r²SCAN levels differed in VASP by 0.03 eV, and 70 formation energies by 0.05 (root mean squares; 2 and 4% of the gap). From each method's conduction edge, 136 levels lay on average 0.53 eV higher in r²SCAN than in the RPA with G₀W₀'s edge, and 0.38 higher in HSE06 (20 and 14% of G₀W₀'s gap). DD-PBE0's and HISS's differed from the RPA's by 2 and 4% of it (root mean squares), though their gaps are 19 and 23% wider. None of those was a one-electron level, or that of a hydroxyl's own search. The following tests are of the same methods in amorphous In–Ga–Zn oxides, and not in this film. At 34 sites r²SCAN's search was repeated with twice the effort and another seed. Of their 60 forms, 49 kept their energy within 0.05 eV. Seven came out lower, by up to 0.4 eV (about 30% of r²SCAN's gap), and four higher, by up to 0.75. Forms in five compositions were relaxed again in cells eight times as large, in r²SCAN at the lower cutoff and with no new search. Some bare vacancies then gave their electrons to the band, and fell by 0.4 to 1.5 eV (30% of r²SCAN's gap or more), so the small cell can hold forms that a film wouldn't. They were all three neutral ones whose filled level lay within 0.3 eV of the conduction edge, three of 13 from there to 0.7, and seven of nine at +1 within 0.6, but none of 13 deeper forms. With electrons kept at the defect, 39 levels moved by 0.05 eV (root mean square; 4% of that gap), and 81 formation energies by 0.06, but 20 others, in which more than five atoms move over 0.5 Å, by 0.18 (15%). Where the ionised vacancy barely stays at its site, how far it settles depends on the search. ", "lab_check": "Nothing that this method gives for defects in this film has been checked against measurements. Against six measured amorphous oxides with Sn or Mg, HSE06's gaps were on average 31% too narrow, and HISS's and DD-PBE0's 12 and 15% off (root mean squares). What follows is of the same method in oxides of In, Ga and Zn alone. We found no measured thermodynamic level or formation energy of this defect in an amorphous film, so those and their trends with composition are unchecked. In crystalline ZnO, each method makes the vacancy deep, with no stable +1 charge, as is observed. Its filled level's depth there was 32% (1.0 eV) less than its absorption peak's energy in HSE06, which misses our bar of 0.8 eV, and 9 to 11% less in DD-PBE0 and HISS. With no bar set, 53 neutral vacancies' filled levels in amorphous InGaZnO₄ were compared with the mean optical depths of states in two sorts of transistor, which were put down to vacancies only by comparison with DFT. On average HSE06's were 17 and 31% too shallow, DD-PBE0's 36 and 13% too deep, and HISS's within 15%. HSE06's gap of amorphous InGaZnO₄ is 21% under measured ones, and DD-PBE0's and HISS's are 8 to 9% over.", "cell": {"atoms": "In50 Sb10 O100", "side_Å": 12.76, "film's_density_g/cm³": 6.74}, "site": "cell 4, site 91 (In2Sb2), an O that was chosen at random, apart from its cell's others, but its defect then led to a lower form of the cell, in which it needn't be a typical one", "that_O_in_the_perfect_film": {"its_metals_(and_how_many_O_each_has)": "Sb at 2.07 Å (6 O), Sb at 2.12 Å (6 O), In at 2.12 Å (6 O), In at 2.56 Å (6 O)", "Bader_charge_e": -1.31, "electron's_potential_energy_over_the_mean_at_O_eV": -0.66, "atoms_within_3.5_Å_xyz": "O 0.00 0.00 0.00; Sb -1.40 -0.10 1.52; Sb -1.00 1.52 -1.10; In 1.88 -0.57 0.80; In 0.46 -1.15 -2.24; O -2.34 1.05 0.22; O -1.34 -0.10 -2.23; O 0.13 -0.89 2.61; O 0.05 2.86 -0.04; O 2.23 -1.39 -1.16; O 2.71 1.14 -0.04; O -0.79 1.54 2.44; O -2.04 -1.88 1.14; O 1.17 -2.78 0.85; O 0.37 2.10 -2.48"}, "cell's_gap_eV": {"r²SCAN": 1.09, "HSE06": 2.04, "DD-PBE0": 2.73, "HISS": 2.99, "HSE06, relaxed": 2.12}, "calculated_static_permittivity_in_the_correction": 16.4, "charges": [{"charge": "+2", "starting_structures": "30, of which 14 went to another place or bonding", "has_settled_at_another_O_site": {"its_metals_(and_how_many_O_each_has)": "Sb at 1.98 Å (6 O), In at 2.05 Å (5 O), In at 2.21 Å (6 O)", "Bader_charge_e": -1.29, "electron's_potential_energy_over_the_mean_at_O_eV": 0.22}, "from_the_chosen_site_Å": 2.99, "film's_change": {"furthest_move": "O by 3.03 Å", "move_over_0.5_Å": "5 O and 3 In", "bonds_broken": "11 In–O", "bonds_made": "7 In–O and 1 Sb–O"}, "atoms_within_3.5_Å_xyz": "In 0.67 2.00 -0.35; O -1.23 -0.13 -1.75; O 0.88 -1.96 0.16; Sb -0.66 -1.80 -0.99; O -0.62 1.77 1.23; In -1.84 0.15 1.69; O -1.96 -1.53 0.44; O 1.06 1.27 -2.20; O -0.04 -0.66 2.72; O 0.80 -1.55 -2.43; Sb 0.98 -2.27 2.18; Sb -0.10 0.10 -3.37", "formation_energy_eV": {"r²SCAN": 1.66, "HSE06": 1.77, "DD-PBE0": 2.39, "HISS": 2.95, "HSE06, relaxed": 1.85}, "of_which_the_images'_correction_in_r²SCAN_eV": 0.34, "a_lower_form_one_hop_away": {"hop": "the vacancy moves", "barrier_in_r²SCAN_eV": 1.16, "formation_energy_eV": {"r²SCAN": 1.07, "HSE06": 1.15, "DD-PBE0": 1.78, "HISS": 2.36, "HSE06, relaxed": 1.24}}, "formation_energy_at_the_chosen_site,_before_it_settles_eV": {"r²SCAN": 2.9, "HSE06": 3.13, "DD-PBE0": 3.75, "HISS": 4.44, "HSE06, relaxed": 3.22}}, {"charge": "+1", "starting_structures": "4, of which 1 gave electrons to the conduction band", "trapped_electrons": {"of_the_highest_filled_level": "In with 5 O has 15% (and gains 0.28 e), Sb with 5 O has 12% (and gains 0.37 e)", "closest_of_those_metals": "In–Sb at 3.26 Å, against 3.39 in the perfect film"}, "film's_change": {"furthest_move": "In by 1.13 Å", "move_over_0.5_Å": "3 In and 1 O", "bonds_broken": "6 In–O", "bonds_made": "5 In–O"}, "trapped_electrons'_Kohn–Sham_level_eV": {"r²SCAN": -0.18, "HSE06": -0.6, "DD-PBE0": -1.25, "HISS": -1.16, "HSE06, relaxed": -0.67}, "formation_energy_eV": {"r²SCAN": 3.6, "HSE06": 3.72, "DD-PBE0": 4.04, "HISS": 4.69, "HSE06, relaxed": 3.77}, "of_which_the_images'_correction_in_r²SCAN_eV": 0.07}, {"charge": "0", "starting_structures": "36, of which 1 gave electrons to the conduction band", "trapped_electrons": {"of_the_highest_filled_level": "Sb with 5 O has 15% (and gains 0.77 e), In with 4 O has 13% (and gains 0.40 e)", "closest_of_those_metals": "Sb–In at 2.88 Å, against 3.39 in the perfect film"}, "has_settled_at_another_O_site": {"its_metals_(and_how_many_O_each_has)": "In at 2.08 Å (6 O), In at 2.10 Å (6 O), In at 2.10 Å (6 O)", "Bader_charge_e": -1.28, "electron's_potential_energy_over_the_mean_at_O_eV": 0.86}, "from_the_chosen_site_Å": 2.94, "film's_change": {"furthest_move": "O by 1.89 Å", "move_over_0.5_Å": "5 O and 3 In", "bonds_broken": "6 In–O and 1 Sb–O", "bonds_made": "7 In–O and 1 Sb–O"}, "atoms_within_3.5_Å_xyz": "O -1.69 -0.32 -0.81; In -1.14 -1.78 0.78; O 0.77 -1.57 1.56; In -0.93 1.76 -1.26; In 2.13 0.01 -1.02; O 1.02 1.43 -1.93; O 2.29 1.04 0.82; O -0.35 -2.63 -1.00; O 0.16 3.09 0.28; In 1.72 -0.10 2.64; O 0.55 1.64 2.85; O -2.71 1.97 -0.15; O 2.75 -1.99 -0.48", "trapped_electrons'_Kohn–Sham_level_eV": {"r²SCAN": -0.51, "HSE06": -1.07, "DD-PBE0": -1.73, "HISS": -1.69, "HSE06, relaxed": -1.15}, "formation_energy_eV": {"r²SCAN": 3.57, "HSE06": 3.51, "DD-PBE0": 3.52, "HISS": 4.07, "HSE06, relaxed": 3.51}, "a_lower_form_one_hop_away": {"hop": "the vacancy moves", "barrier_in_r²SCAN_eV": 0.92, "formation_energy_eV": {"r²SCAN": 2.77, "HSE06": 2.54, "DD-PBE0": 2.54, "HISS": 2.9, "HSE06, relaxed": 2.52}}, "formation_energy_at_the_chosen_site,_before_it_settles_eV": {"r²SCAN": 3.64, "HSE06": 3.55, "DD-PBE0": 3.57, "HISS": 4.11, "HSE06, relaxed": 3.53}}], "level_(+2/0)_from_the_conduction_edge_eV": {"r²SCAN": 0.96, "HSE06": 0.87, "DD-PBE0": 0.57, "HISS": 0.56, "HSE06, relaxed": 0.83}, "that_level_with_the_lower_forms_one_hop_away_eV": {"r²SCAN": 0.85, "HSE06": 0.69, "DD-PBE0": 0.38, "HISS": 0.27, "HSE06, relaxed": 0.64}, "stable_charge_at_the_conduction_edge,_before_any_hop": {"r²SCAN": "+2", "HSE06": "+2", "DD-PBE0": "+2", "HISS": "+2", "HSE06, relaxed": "+2"}, "those_methods_agree_on_it": true, "levels_with_every_charge_at_the_chosen_site_eV": {"(+2/0)": {"r²SCAN": 0.37, "HSE06": 0.21, "DD-PBE0": -0.09, "HISS": -0.16, "HSE06, relaxed": 0.16}, "(+2/+1)": {"r²SCAN": 0.7, "HSE06": 0.58, "DD-PBE0": 0.29, "HISS": 0.25, "HSE06, relaxed": 0.55}, "(+1/0)": {"r²SCAN": 0.05, "HSE06": -0.17, "DD-PBE0": -0.48, "HISS": -0.58, "HSE06, relaxed": -0.23}}, "correlation_energy_U_there,_the_second_electron's_level_less_the_first's_eV": {"r²SCAN": -0.65, "HSE06": -0.75, "DD-PBE0": -0.77, "HISS": -0.83, "HSE06, relaxed": -0.78}, "notes": ["Adding this defect and undoing it lowered the cell by 0.18 eV in r²SCAN, so the search began again from the lower cell, in which the chosen O may have moved, and all values are counted from that.", "At charge +2, the film doesn't go back once the defect is undone, but in r²SCAN stays 0.09 eV over where it began.", "At charge +1, in r²SCAN, the highest filled level lies over the conduction edge or within 0.6 eV of it, so in a larger cell the band may take its electrons.", "At charge +1, the program warns of unconfirmed_state in HSE06, DD-PBE0, HISS and relaxed HSE06.", "At charge 0, r²SCAN's search found a way under 0.2 eV high on which it gives electrons to the conduction band.", "At charge 0, it settled further once its search was pooled with another in this cell."], "note_on_the_runs": "A run of rough relaxations has up to four, with the time of all and the steps of the longest.", "run_times": ["rough r²SCAN relaxations of a search, in our DFT code, 129 runs (159 to 160 atoms): 51 to 2,884 s each on 4 vCPUs (AMD EPYC, AMD EPYC 9755, Intel Xeon).", "relaxations with a learned potential, and not DFT, 6 runs (159 atoms): 6 to 10 s each on one shared H100.", "r²SCAN relaxation and single point, in our DFT code, 9 runs (159 to 160 atoms): 185 to 323 s each on 8 vCPUs (AMD EPYC, Intel Xeon).", "single points in HSE06, DD-PBE0, HISS, with the search for lower states, in our DFT code, 6 runs (159 to 160 atoms): 39 to 146 s each on one H100.", "HSE06 relaxation and single point, in our DFT code, 6 runs (159 to 160 atoms): 22 to 64 s each on one H100.", "the molecule O₂ in each method, in our DFT code (2 atoms): 82 s on one H200.", "r²SCAN force constants by finite differences, in our DFT code (160 atoms): 680 s on 8 vCPUs (Intel Xeon).", "single points in r²SCAN, HSE06, DD-PBE0, HISS, with the search for lower states, in our DFT code (160 atoms): 118 s on one H100.", "single points in HSE06, with the search for lower states, in our DFT code (160 atoms): 40 s on one H100."]}